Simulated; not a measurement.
{"formula": "Y5BiTe4", "space_group": "I4/mmm", "property": "Bader charges", "method": {"name": "r²SCAN+rVV10, with Bader's analysis of the density", "program": "our DFT code", "known_error": "In our tests on over 100 crystals, our DFT code's and VASP's mean charges of an element differed by 0.01 e in the median, and by about 0.3 e at most, in perchlorates, where our DFT code's match a calculation with all the electrons."}, "notes": ["Sites are numbered by element in the order of the structure's list, and are given only where an element's atoms differ by 0.05 e or more.", "A Bader charge is not an oxidation state: in a salt it's usually smaller, and in an alloy it also counts how the atoms share the space.", "Our own script averages the atoms' charges, and gives any maximum of the density on a bond between two like atoms of a non-metal or metalloid to those atoms.", "Electrons between the atoms, as in an electride, count as an atom's unless the density has a maximum there.", "The values leave out spin–orbit coupling."], "structure": {"cell": {"a": 4.363, "c": 30.853}, "sites": [["Y", "2a", 0, 0, 0], ["Y", "4e", 0, 0, 0.2015], ["Y", "4e", 0, 0, 0.3999], ["Bi", "2b", 0, 0, 0.5], ["Te", "4e", 0, 0, 0.101], ["Te", "4e", 0, 0, 0.3005]], "relaxed_in": "r²SCAN+rVV10", "starting_structure": "a calculated one from the Alexandria database"}, "values": {"mean_charges_e": {"Y": 1.65, "Bi": -1.79, "Te": -1.61}, "charges_of_unlike_sites_e": {"Te1": -1.58, "Te2": -1.64}, "mean_basin_volumes_Å3": {"Y": 17.3, "Bi": 43.1, "Te": 41.0}}, "ground_state": {"method": "r²SCAN+rVV10", "program": "our DFT code", "energy_above_hull_meV_per_atom": 24, "magnetic_order": "none"}, "run_times": {"this_property": ["Our DFT code, r²SCAN+rVV10 single point with Bader charges (10 atoms, 288 k-points): 28 s on 4 vCPUs (AMD EPYC)."]}}